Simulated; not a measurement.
{"formula": "Fr2CuCr4O14·2H2O", "space_group": "P-1", "property": "band gap", "method": {"name": "HSE06, without phonons or spin–orbit coupling, but for the values that name the coupling", "program": "dft", "known_error": "In our tests on nine magnetic oxides of copper, HSE06's gap was always wider than the measured one, by 1.4 eV on average."}, "notes": ["Excitations within a partly filled d shell can absorb light far below this gap.", "That is with the moments along c, and is only an estimate, since a magnet's band edges may be other states in the two methods.", "Coordinates of k are in the reciprocal axes of the conventional cell.", "The remaining notes are on the crystal's structure and ground state.", "Nearly all the compounds of Fr from which the hull is built are copies of like elements' compounds, so a missing competing phase is likelier than usual.", "r²SCAN+U can choose the wrong magnetic order, or give one to a crystal that really has none."], "caution": "The crystal's structure or ground state is in some doubt; see the notes after the results.", "values": {"band_gap_eV": 3.81, "gap_type": "direct", "valence_top_at": "zone-boundary point k = (0, 0.5, −0.5)", "conduction_bottom_at": "zone-boundary point k = (0, 0.5, −0.5)", "least_direct_gap_eV": 3.81, "band_gap_with_spin_orbit_eV": 3.8, "sizes_of_the_largest_moments_within_atomic_spheres_μB": {"Cu": 0.78}}, "structure": {"cell": {"a": 7.616, "b": 7.788, "c": 7.904, "alpha": 93.44, "beta": 117.81, "gamma": 97.68}, "sites": [["Fr", "2i", 0.2744, 0.6726, 0.7524], ["Cu", "1a", 0, 0, 0], ["Cr", "2i", 0.2523, 0.1594, 0.4733], ["Cr", "2i", 0.2943, 0.643, 0.2482], ["O", "2i", 0.094, 0.146, 0.2405], ["O", "2i", 0.1174, 0.5738, 0.2953], ["O", "2i", 0.1542, 0.2373, 0.5963], ["O", "2i", 0.1824, 0.1614, 0.9455], ["O", "2i", 0.2483, 0.8096, 0.1344], ["O", "2i", 0.3009, 0.9735, 0.529], ["O", "2i", 0.3217, 0.4909, 0.1172], ["O", "2i", 0.4776, 0.2994, 0.529], ["H", "2i", 0.2146, 0.2818, 0.0129], ["H", "2i", 0.142, 0.1746, 0.8102]], "relaxed_in": "r²SCAN+U (U = 1 eV on Cr)", "starting_structure": "a guess, made by putting other elements into another crystal's structure, with its cell estimated from like compounds, by learned potentials and a fit to DFT's volumes"}, "ground_state": {"method": "r²SCAN+U", "program": "dft", "energy_above_hull_meV_per_atom": 0, "band_gap_eV": 1.59, "band_gap_with_spin_orbit_eV": 1.58, "magnetic_order": "ferromagnetic", "kind_of_order_is_decided_in_this_method": false}, "notes_on_the_results": {"notes": ["Both edges belong to the minority spin.", "The gap with spin–orbit coupling is HSE06's, less the 0.01 eV that the coupling takes from the gap in r²SCAN+U on this structure.", "The remaining notes are on the crystal's structure and ground state.", "The crystal's relaxation moved far from the starting structure.", "The magnetic order is undecided, since the lowest states are too close to rank with confidence. The spins lie 7.6 Å or more apart and hardly couple, so they would be paramagnetic at all but the lowest temperatures."]}, "run_times": {"this_property": ["HSE06 single point with band energies (27 atoms, 12 k-points, bands at 6 k-points, spin-polarised): 45 s on 32 vCPUs (Intel Xeon)."]}}